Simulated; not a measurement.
{"formula": "Na2InCrS4", "space_group": "P2/m", "property": "Bader charges", "method": {"name": "r²SCAN, with Bader's analysis of the density", "program": "our DFT code", "known_error": "In our tests on over 100 crystals, our DFT code's and VASP's mean charges of an element differed by 0.01 e in the median, and by about 0.3 e at most, in perchlorates, where our DFT code's match a calculation with all the electrons."}, "notes": ["A Bader charge is not an oxidation state: in a salt it's usually smaller, and in an alloy it also counts how the atoms share the space.", "Our own script averages the atoms' charges, and gives any maximum of the density on a bond between two like atoms of a non-metal or metalloid to those atoms.", "The remaining notes are on the crystal's structure and ground state.", "r²SCAN can choose the wrong magnetic order, or give one to a crystal that really has none."], "caution": "The crystal's structure or ground state is in some doubt; see the notes after the results.", "structure": {"cell": {"a": 6.437, "b": 3.703, "c": 6.885, "beta": 108.18}, "sites": [["Na", "1a", 0, 0, 0], ["Na", "1e", 0.5, 0.5, 0], ["In", "1f", 0, 0.5, 0.5], ["Cr", "1g", 0.5, 0, 0.5], ["S", "2m", 0.255, 0, 0.7146], ["S", "2n", 0.2811, 0.5, 0.2946]], "relaxed_in": "r²SCAN", "starting_structure": "a calculated one from the Alexandria database"}, "values": {"mean_charges_e": {"Na": 0.86, "In": 1.46, "Cr": 1.45, "S": -1.16}, "mean_basin_volumes_Å3": {"Na": 9.1, "In": 14.6, "Cr": 10.2, "S": 28.2}}, "ground_state": {"method": "r²SCAN", "program": "our DFT code", "energy_above_hull_meV_per_atom": 26, "magnetic_order": "antiferromagnetic"}, "notes_on_the_results": {"notes": ["The remaining notes are on the crystal's structure and ground state.", "Without a U, the gap in r²SCAN of a compound with moments on an open d shell can be several times too narrow."]}, "run_times": {"this_property": ["Our DFT code, r²SCAN single point with Bader charges (16 atoms, 120 k-points, spin-polarised): 39 s on 16 vCPUs (Intel Xeon)."]}}